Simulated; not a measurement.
{"formula": "EuPSe3", "space_group": "P2_1/c", "property": "refractive index and optical absorption", "method": {"name": "r²SCAN+rVV10 by independent particles, moved to HSE06's gap, without excitons, local fields, phonons or spin–orbit coupling", "program": "dft", "known_error": "We have no test on magnets, and in our tests on 54 other crystals with direct gaps over 1.2 eV, it missed the refractive index measured below the gap by 3% on average."}, "notes": ["The onsets share the error of HSE06's gap. In our tests on three rock-salt chalcogenides of divalent europium, HSE06's gap was 1 to 1.5 eV narrower than the measured one, and we have no test on its other compounds.", "Coordinates of k are in the reciprocal axes of the conventional cell.", "The remaining notes are on the crystal's structure and ground state.", "r²SCAN can make the volume of a compound of divalent Eu 5% too small.", "r²SCAN puts europium's filled 4f states too high, so the real gap may be much wider than r²SCAN's.", "r²SCAN+rVV10 can choose the wrong magnetic order, or give one to a crystal that really has none."], "caution": "Some of these results are doubtful; see the notes after them.", "values": {"refractive_index_at_long_wavelengths": 2.53, "electronic_permittivity": 6.42, "refractive_index_at_589_nm": 2.88, "refractive_index_at_589_nm_by_polarisation": {"along b": 2.85, "at 60° from c": 2.87, "at 26° from a": 2.92}, "birefringence_at_long_wavelengths": 0.066, "birefringence_at_589_nm": 0.07, "abbe_number": null, "onset_of_direct_absorption_at_1_per_μm_eV": 2.19, "onset_above_band_gap_eV": 0.05, "onset_of_direct_absorption_at_10_per_μm_eV": 2.37, "direct_absorption_at_589_nm_per_μm": 0, "efficiency_of_an_ideal_solar_cell_0.5_μm_thick_by_direct_absorption_percent": 18.4}, "structure": {"cell": {"a": 6.888, "b": 7.744, "c": 11.709, "beta": 124.41}, "sites": [["Eu", "4e", 0.2101, 0.1127, 0.2509], ["P", "4e", 0.1273, 0.6057, 0.0642], ["Se", "4e", 0.1036, 0.1928, 0.9438], ["Se", "4e", 0.2824, 0.6973, 0.9546], ["Se", "4e", 0.378, 0.0075, 0.7679]], "relaxed_in": "r²SCAN+rVV10", "starting_structure": "a measured one from the Crystallography Open Database"}, "ground_state": {"method": "r²SCAN+rVV10", "program": "dft", "energy_above_hull_meV_per_atom": 0, "magnetic_order": "ferromagnetic", "kind_of_order_is_decided_in_this_method": false}, "notes_on_the_results": {"notes": ["Every transition is moved up by 1.66 eV, which makes the least direct gap 2.15 eV, as in HSE06. That is also its band gap.", "The transition across r²SCAN+rVV10's least direct gap, at the zone-boundary point k = (0.5, 0, 0), is weak: its Kane energy 2|p|²/m is 0.09 eV, as a mean over polarisations. That is summed over the 24 transitions within about 0.03 eV of the lowest. The first transition at that point whose mean Kane energy is 1 eV or more lies 2.39 eV higher.", "Some polarisation reaches 1 per μm at 2.17 eV, and at 2.25 eV all of them do, a spread of 0.09 eV. The first polarisation lies at 6° from a and the last nearly perpendicular to the ab plane, 87° apart.", "Up to 9 eV, the mean ε₂, smoothed, has peaks of 3.7 at 2.5 eV, 8.8 at 6.0 eV and 8.3 at 8.3 eV.", "The mean index doesn't rise from 656 nm to 486, where it is 2.74 and 2.74, so it has no Abbe number.", "Sunlight (AM1.5G) offers 11.5 mA/cm² above the band gap of 2.15 eV, of which a film 500 nm thick on a mirror, with no reflection at its front, absorbs 10.8. With only the radiative loss of a perfect absorber with that gap, a film's efficiency would be 18.4%. That is as uncertain as the absorption near the edge.", "The shift exceeds the gap that it corrects, so the strength of the absorption near the edge is uncertain. Where that absorption is strong, the index is uncertain too, even at long wavelengths. In a magnet one shift for all transitions is crude, and those within an ion's own shell, which colour many such crystals, are missing. r²SCAN+rVV10 misplaces the f levels of Eu, so the transitions from or to them are unreliable.", "The remaining notes are on the crystal's structure and ground state.", "The magnetic order is undecided, since the lowest states are too close to rank with confidence."]}, "run_times": {"this_property": ["HSE06 single point with band energies (20 atoms, 18 k-points, bands at 8 k-points, spin-polarised): 2.8 min on 16 vCPUs (AMD EPYC).", "r²SCAN+rVV10 single point with independent-particle optics, 2 runs (20 atoms, 72 k-points, spin-polarised): 1.8 min (1 k-point for the optics, 74 empty bands) and 36 min (141 empty bands) on 16 vCPUs (AMD EPYC).", "Together these used 11 vCPU-hours."]}}